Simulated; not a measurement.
{"formula": "SrTa2O3(PO4)2", "space_group": "R-3m", "property": "orbital make-up of the electronic states", "method": {"name": "r²SCAN, with Löwdin's projections of the states", "program": "our DFT code", "known_error": "In our tests on 61 crystals, our DFT code and VASP agreed within 0.05 eV on a centre and 1 point on a share nine times in ten, but another choice of orbitals often changes a share by 10 to 60% of itself, and typically moves a centre by 0.1 eV, or by 0.3 for an early metal's d and 0.7 for a metal's p."}, "notes": ["Our DFT code projects the states on free atoms' orbitals, made orthogonal by Löwdin's method, and our own script averages over energy, so counts and shares are approximate.", "A shell's centre is the mean energy of the middle 80% of its filled states, over all its element's atoms, and its marks are the means around their 10% and 90% points. Its count includes its share of the bonds, so a formally empty shell has one too.", "What a shell has below the lowest energy that is counted, as in the 2s bands of N, O and F, is left out, so its count can be short.", "Energies are from the valence-band top, and states are counted down to −12 eV. A shell may have gaps between its marks, so its centre is a mean and needn't be a level. Weight in a distant band can pull a mark far out, and the centre too.", "The shares of the highest filled and the lowest empty state are means over any states that are degenerate with them. Those within 0.3 eV can differ, since a flatter band nearby can outweigh that state.", "The rest of the states lies in shells that aren't named, such as most elements' outer s, or in no orbital, as between the atoms. Most metals' empty p shells aren't projected on, so their neighbours' counts and shares take in part of that weight.", "The empty d shell of Sr is projected on for the shares, and not for the counts.", "The d shell of Sr is wide enough to take in part of the neighbours' states, so its weight in the filled states can be too high.", "These states are calculated without spin–orbit coupling, which would split Ta 5d.", "The remaining notes are on the crystal's structure and ground state.", "In a wide-gap oxide of Ti, V, Nb, Ta, Mo or W, the gap in r²SCAN is typically 0 to 15% below the measured edge of absorption, by our tests."], "structure": {"cell": {"a": 5.268, "c": 27.808}, "sites": [["Sr", "3a", 0, 0, 0], ["Ta", "6c", 0, 0, 0.1272], ["P", "6c", 0, 0, 0.3937], ["O", "6c", 0, 0, 0.3398], ["O", "9d", 0.5, 0, 0.5], ["O", "18h", 0.1594, 0.8406, 0.5866]], "relaxed_in": "r²SCAN", "starting_structure": "a calculated one, made by putting other elements into a structure from the Materials Project or the Crystallography Open Database and relaxing it with the learned potential PET-OMat"}, "values": {"filled_shells": {"Ta 5d": {"electrons_per_atom": 2.3, "centre_eV": -4.3, "lower_mark_eV": -7.1, "upper_mark_eV": -2.1}, "P 3p": {"electrons_per_atom": 1.0, "centre_eV": -5.13, "lower_mark_eV": -6.8, "upper_mark_eV": -2.2}, "O 2p": {"electrons_per_atom": 5.0, "centre_eV": -2.79, "lower_mark_eV": -6.4, "upper_mark_eV": -0.5}}, "shares_within_0.3_eV_of_the_valence_band_top_percent": {"O 2p": 97, "Sr 4d": 1, "P 3p": 1, "the rest": 2}, "shares_within_0.3_eV_of_the_conduction_band_bottom_percent": {"Ta 5d": 87, "O 2p": 7, "P 3p": 2, "the rest": 4}, "shares_of_the_highest_filled_state_percent": {"O 2p": 98, "P 3p": 1, "the rest": 1}, "shares_of_the_lowest_empty_state_percent": {"Ta 5d": 86, "O 2p": 4, "P 3p": 4, "Sr 4d": 1, "the rest": 5}}, "ground_state": {"method": "r²SCAN", "program": "our DFT code", "energy_above_hull_meV_per_atom": 32, "magnetic_order": "none"}, "run_times": {"this_property": ["Our DFT code, r²SCAN single point with density of states, 2 runs (16 atoms, 6×6×6 k-mesh, 12×12×12 k-mesh for the density of states): 20 to 21 s each on 16 vCPUs (AMD EPYC).", "Of these, the runs added for the analysis of the shells (methods run: r²SCAN) used 5.3 vCPU-minutes.", "Of these, the runs added for the analysis of the band edges (methods run: r²SCAN) used 5.6 vCPU-minutes.", "A calculation may also rest on runs that weren't added for it."]}}